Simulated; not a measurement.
{"formula": "Ti3In2Ga", "space_group": "Cmmm", "property": "plasma frequency and Fermi velocity", "method": {"name": "r²SCAN", "program": "The DFT code and BoltzTraP2 26.3.1", "known_error": "In our tests on 28 metals, its plasma frequencies missed the measured ones by 13% in the median and were mostly too high, most of all in the magnets Fe and FeSn, at 1.7 and 2.6 times the measured."}, "notes": ["BoltzTraP2 interpolated the bands from 171 irreducible k-points. The sums over the Fermi surface are at 300 K, without spin–orbit coupling. The plasma frequency is Drude's, unscreened. All electrons are taken to have one mean free path λ, which isn't calculated. Correlations that make electrons heavier are left out.", "These are the figures of the magnetic order that is given, and can change much with that order.", "The remaining notes are on the crystal's structure and ground state.", "r²SCAN can give a metal moments that are too large, or that the real one lacks, and can choose the wrong order."], "values": {"plasma_frequency_eV": 3.17, "rms_fermi_velocity_1e5_m_per_s": 3.68, "resistivity_times_mean_free_path_1e-16_ohm_m2": 19.9, "lowest_plasma_frequency_eV": 1.93, "highest_plasma_frequency_eV": 3.73, "resistivity_times_mean_free_path_along_best_axis_1e-16_ohm_m2": 14.2, "resistivity_times_mean_free_path_along_worst_axis_1e-16_ohm_m2": 50.9}, "structure": {"cell": {"a": 4.127, "b": 12.311, "c": 4.23}, "sites": [["Ti", "2a", 0, 0, 0], ["Ti", "4i", 0, 0.337, 0], ["In", "4j", 0, 0.1633, 0.5], ["Ga", "2c", 0.5, 0, 0.5]], "relaxed_in": "r²SCAN", "starting_structure": "a calculated one from the Alexandria database"}, "ground_state": {"method": "r²SCAN", "program": "dft", "energy_above_hull_meV_per_atom": 47, "magnetic_order": "antiferromagnetic"}, "notes_on_the_results": {"notes": ["The plasma frequency is 3.73 eV along a, 3.53 along b and 1.93 along c, with a root mean square of 3.17. On their own k-mesh, these sums have 0.51 states per eV and atom at the Fermi level.", "The resistivity times λ is 14.2 × 10⁻¹⁶ Ω m² along a, 16.5 along b and 50.9 along c, with a harmonic mean of 19.9."]}, "run_times": {"this_property": ["r²SCAN single point with band energies, 3 runs (12 atoms, 384 k-points, spin-polarised): from 22 s (bands at 81 k-points) to 61 s (bands at 320 k-points) on 16 vCPUs (AMD EPYC), summing to 1.9 min.", "BoltzTraP2, band interpolation and Boltzmann transport, 2 runs (12 atoms, 18 bands): 4 s (81 irreducible k-points) and 5 s (171 irreducible k-points) on 4 vCPUs (AMD EPYC).", "Together these used 30 vCPU-minutes."]}}